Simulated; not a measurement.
{"material": "amorphous HfSiO₄", "defect": "interstitial Pt", "method": "These results are calculated by density functional theory, in the hybrid HSE06 unless a key names another functional. The film is modelled by 6 periodic cells, with no surface, which were chosen from 8 for a low energy, a wide gap and few dangling bonds. First the learned potential PET-MAD-S 1.6 quenched them from the melt at about 70 K/ps, with springs to keep hot anions from pairing. r²SCAN then aged each by keeping whichever of over 100 local disturbances lowered it, and r²SCAN+rVV10 relaxed it to zero stress. Plain r²SCAN then relaxed its atoms once more. Each site is a random hollow of a cell. The film only relaxes about the defect, and isn't melted or annealed with it, so an impurity that was there during growth may be bonded otherwise. The search can move the defect by a bond or more, and to another place at each charge. Our plane-wave PAW DFT code relaxed each charge at fixed volume and spin, first in r²SCAN (500 eV) from distorted starts and from the neighbouring charges' structures, and then in HSE06 (450 eV) from the best of those, at Γ. Spin–orbit coupling and zero-point motion are left out. Charged cells have Kumagai and Oba's correction, and vertical levels that of Gake et al., both in our own code, with the film's dielectric constants from perturbation theory in r²SCAN, at Γ in one to three of its cells.", "known_error": "In our tests, mostly on vacancies, H and main-group guests in oxides and nitrides, a site's thermodynamic level in HSE06 moved by 0.05 eV in VASP at the same structures (root mean square), by 0.2 in a cell four times as large, and by 0.2 with 60% more starts, which moved a mean of six sites by 0.1. Most hardly moved, and a few by 1 eV or more. Those starts moved HSE06's vertical levels by 0.4 eV, and formation energies in both HSE06 and r²SCAN by 0.2, apart from two sites in Si₃N₄. Where we compared them, HSE06's gaps of such cells lay from about 1.5 eV under measured ones (SiO₂ and AlN) to about 1 over (Nb₂O₅), so whether a level near an edge is in a real film's gap isn't settled.", "check_against_measurements": "In HSE06, eleven vertical levels in amorphous oxides were 0.9 eV from measured absorption, photoemission and detrapping energies (root mean square), which misses our bar of 0.6, though an absorption also has the attraction that these leave out. The error in a change was 1.2 eV, against 2.1 for predicting none. HSE06's thermodynamic levels in two silicate glasses failed against redox potentials in melts: under 80% of pairs were in order, and changes were worse than predicting none. A melt compensates each charge and these cells don't, and the errors follow the defect's charge, by about 1 eV for each unit.", "definitions": "A level is the Fermi level at which two relaxed charges are equal in energy, whatever barrier lies between them. A vertical level keeps the atoms of its first charge, and has no attraction between electron and hole. Each method's edges are its own highest filled and lowest empty levels of the same cell with nothing added. They can be tail states, and they and the film's own traps can lie on the miscoordinated atoms that a fast quench leaves. U is the level at which a charge gains an electron less that at which it loses one. It is given only at sites where every carrier is on or beside the defect, and the spin on the Pt changes in both steps with no bond between anions made or broken, so its mean needn't be the difference of the mean levels. A carrier counts as spread if under about half of it lies in a sphere of 15 atoms' volume. So small a cell can't hold a shallow, hydrogen-like state. A state with no unpaired electron is spin-restricted. Each method has its own state of each charge, which is the lowest that it found, except that one with a spread carrier has to be 0.7 eV lower to count, and one with a carrier trapped elsewhere 0.5 eV. Charges that weren't tried can be lower, as the film itself can trap further carriers. A bond is any contact within 0.45 Å of the covalent radii's sum that no third atom bridges at over 80°. Formation energies have the Fermi level at the method's own valence edge, and exchange atoms with fcc Pt. They leave out what the glass itself gained, where undoing the defect shows a gain. If the Pt held all the change, its formal valence would be the charge. An atom's spin or share is that in its Voronoi cell.", "charges_tried": ["+3", "+2", "+1", "0", "−1"], "charges_left_out_as_too_large_for_the_cell": ["+4"], "site": "6 of 6", "place_angstrom": [5.55, 9.61, 10.56], "the_host_cells_atoms_by_number_of_bonds_in_r2scan": {"Hf": {"5": 3, "6": 12, "7": 3}, "O": {"2": 36, "3": 36}, "Si": {"4": 18}}, "structure_before_relaxing_made_from_the_r2scan_host": {"lattice_angstrom": [[11.503, -0.005, 0.246], [-0.005, 11.708, -0.087], [0.246, -0.087, 11.244]], "positions_angstrom": {"Hf1": [4.73, 9.12, 5.4], "Hf2": [11.22, 11.03, 1.56], "Hf3": [3.26, 10.63, 8.06], "Hf4": [6.1, 2.56, 10.02], "Hf5": [11.15, 4.14, 5.41], "Hf6": [0.31, 0.24, 9.45], "Hf7": [7.0, 9.18, 3.42], "Hf8": [7.96, 3.81, 1.02], "Hf9": [5.01, 0.48, 4.88], "Hf10": [8.44, 10.36, 5.98], "Hf11": [10.75, 2.57, 1.66], "Hf12": [3.76, 6.9, 3.51], "Hf13": [0.2, 5.58, 2.58], "Hf14": [6.19, 4.19, 4.73], "Hf15": [1.15, 3.53, 7.86], "Hf16": [9.31, 4.44, 9.1], "Hf17": [8.78, 1.14, 3.91], "Hf18": [2.84, 3.65, 4.81], "O19": [5.08, 11.12, 8.54], "O20": [7.39, 2.62, 5.31], "O21": [8.07, 10.08, 10.47], "O22": [9.92, 3.2, 11.4], "O23": [4.56, 1.51, 2.3], "O24": [4.51, 2.45, 4.93], "O25": [8.38, 10.76, 4.04], "O26": [1.13, 10.72, 4.95], "O27": [1.14, 11.14, 7.56], "O28": [5.47, 7.88, 3.83], "O29": [8.85, 7.53, 6.06], "O30": [4.18, 7.17, 1.52], "O31": [2.45, 2.82, 10.64], "O32": [10.13, 10.99, 9.15], "O33": [10.37, 10.15, 6.42], "O34": [10.85, 6.95, 7.58], "O35": [1.98, 6.53, 2.33], "O36": [0.61, 4.25, 0.92], "O37": [5.68, 4.45, 6.58], "O38": [0.27, 2.0, 8.65], "O39": [9.81, 2.66, 5.28], "O40": [4.0, 8.75, 7.37], "O41": [4.64, 1.43, 10.72], "O42": [2.02, 6.72, 7.61], "O43": [6.63, 2.12, 0.71], "O44": [2.31, 2.56, 3.18], "O45": [0.53, 8.11, 9.31], "O46": [8.84, 2.58, 2.45], "O47": [6.76, 9.24, 5.72], "O48": [8.51, 5.93, 8.13], "O49": [2.34, 0.88, 1.07], "O50": [6.34, 3.58, 2.67], "O51": [1.36, 5.11, 4.4], "O52": [9.48, 10.23, 1.32], "O53": [10.56, 0.79, 2.93], "O54": [6.78, 1.02, 3.3], "O55": [6.97, 9.44, 1.51], "O56": [10.72, 6.71, 1.57], "O57": [3.85, 10.98, 6.02], "O58": [3.78, 7.14, 5.62], "O59": [7.65, 5.52, 4.67], "O60": [10.01, 5.72, 10.44], "O61": [7.64, 3.94, 10.27], "O62": [2.98, 5.41, 11.24], "O63": [4.44, 6.16, 8.07], "O64": [8.8, 0.68, 6.1], "O65": [1.87, 8.01, 0.22], "O66": [6.29, 0.24, 6.39], "O67": [1.07, 8.8, 6.71], "O68": [2.98, 0.01, 3.55], "O69": [2.47, 0.39, 9.62], "O70": [3.12, 4.03, 7.05], "O71": [11.27, 0.98, 0.4], "O72": [0.74, 10.19, 10.8], "O73": [3.01, 9.03, 3.99], "O74": [6.84, 1.36, 8.74], "O75": [4.89, 3.74, 9.03], "O76": [7.73, 10.74, 7.99], "O77": [4.26, 5.01, 4.05], "O78": [1.16, 2.95, 5.82], "O79": [8.34, 5.67, 1.42], "O80": [8.46, 7.83, 3.58], "O81": [10.28, 5.95, 4.47], "O82": [1.17, 4.69, 9.47], "O83": [10.96, 4.36, 7.49], "O84": [5.42, 10.47, 3.91], "O85": [8.8, 7.98, 0.19], "O86": [8.98, 8.61, 8.41], "O87": [11.08, 3.72, 3.33], "O88": [8.7, 2.96, 7.78], "O89": [1.09, 10.15, 2.43], "O90": [2.82, 9.36, 9.46], "Si91": [2.98, 1.28, 2.51], "Si92": [8.6, 2.3, 6.36], "Si93": [3.53, 7.18, 7.22], "Si94": [1.56, 8.88, 10.3], "Si95": [0.46, 10.25, 6.33], "Si96": [6.07, 2.03, 2.23], "Si97": [6.41, 0.03, 7.99], "Si98": [2.75, 6.85, 0.89], "Si99": [9.26, 7.24, 7.6], "Si100": [3.07, 1.34, 10.81], "Si101": [0.71, 7.64, 7.78], "Si102": [1.84, 4.31, 10.87], "Si103": [9.43, 6.55, 0.59], "Si104": [4.55, 4.57, 7.71], "Si105": [8.79, 6.67, 4.64], "Si106": [8.82, 10.08, 9.07], "Si107": [8.27, 9.43, 0.6], "Si108": [2.06, 10.32, 3.7], "Pt109": [5.55, 9.61, 10.56]}}, "gap_in_hse06_ev": 5.85, "gap_in_r2scan_ev": 4.68, "levels": [{"charges": "+3/+2", "above_valence_edge_in_hse06_ev": 0.35, "below_conduction_edge_in_hse06_ev": 5.51, "above_valence_edge_in_r2scan_ev": -0.21}, {"charges": "+2/+1", "above_valence_edge_in_hse06_ev": 1.83, "below_conduction_edge_in_hse06_ev": 4.02, "above_valence_edge_in_r2scan_ev": 1.05}, {"charges": "+1/0", "above_valence_edge_in_hse06_ev": 2.86, "below_conduction_edge_in_hse06_ev": 3.0, "above_valence_edge_in_r2scan_ev": 1.95}, {"charges": "0/−1", "above_valence_edge_in_hse06_ev": 4.02, "below_conduction_edge_in_hse06_ev": 1.83, "above_valence_edge_in_r2scan_ev": 2.88}], "vertical_levels": [{"from_charge": "+3", "to_charge": "+2", "above_valence_edge_in_hse06_ev": 1.45, "below_conduction_edge_in_hse06_ev": 4.4}, {"from_charge": "+2", "to_charge": "+3", "above_valence_edge_in_hse06_ev": -0.81, "below_conduction_edge_in_hse06_ev": 6.67, "notes_on_hse06": ["Here it lies within the valence band."]}, {"from_charge": "+2", "to_charge": "+1", "above_valence_edge_in_hse06_ev": 3.48, "below_conduction_edge_in_hse06_ev": 2.37}, {"from_charge": "+1", "to_charge": "+2", "above_valence_edge_in_hse06_ev": 0.21, "below_conduction_edge_in_hse06_ev": 5.65}, {"from_charge": "+1", "to_charge": "0", "above_valence_edge_in_hse06_ev": 5.24, "below_conduction_edge_in_hse06_ev": 0.62}, {"from_charge": "0", "to_charge": "+1", "above_valence_edge_in_hse06_ev": 1.03, "below_conduction_edge_in_hse06_ev": 4.82}, {"from_charge": "−1", "to_charge": "0", "above_valence_edge_in_hse06_ev": 1.24, "below_conduction_edge_in_hse06_ev": 4.62}], "u_by_charge_in_hse06_ev": {"+2": 1.48, "+1": 1.03, "0": 1.17}, "states_in_hse06": [{"charge": "+3", "unpaired_electrons": 1, "carriers": "on or beside the defect", "lowest_of_the_charges_tried_at_fermi_levels": "below 0.35 eV", "formation_energy_in_r2scan_ev": 0.5, "correction_included_in_hse06_ev": 2.37, "bonds_of_the_added_Pt": "O at 1.90, O at 1.90, O at 2.03 Å", "atoms_with_most_spin": [{"atom": "Pt109", "spin": 0.6}, {"atom": "O90", "spin": 0.23, "from_the_added_atom_angstrom": 1.9, "bonds": "Si at 1.68, Pt at 1.90 Å"}], "other_minima": [{"uncorrected_energy_over_this_in_hse06_ev": 0.37, "unpaired_electrons": 3, "carriers": "some trapped elsewhere in the film"}], "unpaired_electrons_tried_in_either_method": [1, 3], "starts": {"HSE06": 2, "r²SCAN": 36}, "largest_force_ev_per_angstrom": 0.025, "relaxed_positions_of_atoms_that_moved_over_0.15_angstrom": {"Hf2": [11.11, 10.85, 1.57], "Hf3": [3.17, 10.62, 7.9], "Hf5": [11.01, 4.2, 5.34], "Hf7": [6.95, 9.01, 3.51], "Hf8": [8.11, 3.73, 1.01], "Hf10": [8.29, 10.4, 6.07], "Hf11": [10.87, 2.47, 1.74], "Hf12": [3.52, 6.66, 3.78], "Hf13": [0.48, 5.58, 2.47], "Hf14": [6.4, 4.39, 4.82], "Hf15": [1.11, 3.71, 7.81], "Hf16": [9.26, 4.58, 9.0], "O19": [4.97, 11.18, 8.45], "O20": [7.25, 2.72, 5.47], "O21": [7.95, 9.96, 10.46], "O22": [10.08, 3.08, 11.51], "O23": [4.62, 1.52, 2.46], "O24": [4.3, 2.23, 5.12], "O26": [1.05, 10.93, 4.86], "O28": [5.28, 7.75, 3.74], "O29": [9.36, 7.58, 6.07], "O30": [4.45, 7.39, 0.62], "O31": [2.46, 2.62, 10.55], "O32": [10.1, 11.02, 9.31], "O33": [10.27, 10.39, 6.38], "O34": [10.9, 7.57, 8.34], "O35": [2.37, 6.6, 2.03], "O36": [0.82, 4.18, 0.93], "O37": [5.64, 4.62, 6.61], "O41": [4.72, 1.31, 10.66], "O42": [1.91, 6.82, 7.57], "O45": [1.7, 9.02, 8.86], "O47": [6.73, 9.05, 5.62], "O48": [8.6, 6.22, 8.18], "O49": [2.48, 0.8, 1.06], "O50": [6.45, 3.61, 2.83], "O51": [1.78, 5.41, 4.19], "O52": [9.24, 10.13, 1.4], "O55": [6.69, 9.12, 1.33], "O59": [8.0, 5.53, 4.91], "O60": [10.07, 5.59, 10.48], "O62": [3.3, 5.11, 11.22], "O63": [4.33, 6.17, 8.22], "O65": [1.88, 7.57, -0.31], "O66": [6.29, 0.01, 6.28], "O67": [0.94, 8.91, 6.42], "O69": [2.45, 0.19, 9.65], "O71": [11.31, 0.81, 0.44], "O72": [0.86, 9.95, 10.99], "O73": [2.89, 9.01, 4.09], "O74": [6.56, 1.6, 8.45], "O76": [7.68, 11.05, 8.1], "O77": [4.4, 4.92, 4.12], "O78": [1.1, 3.22, 5.73], "O79": [8.46, 5.58, 1.49], "O81": [10.55, 6.03, 4.38], "O82": [1.36, 4.68, 9.5], "O83": [10.93, 4.6, 7.45], "O84": [5.37, 10.33, 3.86], "O86": [8.73, 8.93, 8.12], "O87": [11.24, 3.79, 3.34], "O90": [3.62, 9.55, 10.58], "Si94": [2.03, 9.01, 10.49], "Si95": [0.36, 10.43, 6.2], "Si97": [6.26, 0.15, 7.9], "Si98": [2.97, 6.7, 0.51], "Si99": [9.4, 7.5, 7.69], "Si100": [3.15, 1.18, 10.78], "Si101": [0.88, 8.04, 7.76], "Si102": [2.02, 4.15, 10.85], "Si105": [9.07, 6.73, 4.69], "Si106": [8.73, 10.25, 9.08], "Si107": [8.19, 9.27, 0.55], "Pt109": [5.21, 9.09, 11.5]}}, {"charge": "+2", "unpaired_electrons": 0, "carriers": "on or beside the defect", "lowest_of_the_charges_tried_at_fermi_levels": "above 0.35 eV and below 1.83 eV", "formation_energy_in_r2scan_ev": 0.29, "correction_included_in_hse06_ev": 1.37, "bonds_of_the_added_Pt": "O at 1.99, O at 2.04, O at 2.13 Å", "other_minima": [{"uncorrected_energy_over_this_in_hse06_ev": 0.46, "unpaired_electrons": 0}, {"uncorrected_energy_over_this_in_hse06_ev": 0.47, "unpaired_electrons": 2}], "unpaired_electrons_tried_in_either_method": [0, 2], "starts": {"HSE06": 3, "r²SCAN": 24}, "largest_force_ev_per_angstrom": 0.013, "relaxed_positions_of_atoms_that_moved_over_0.15_angstrom": {"Hf2": [11.07, 10.88, 1.56], "O21": [7.89, 9.98, 10.47], "O26": [1.09, 10.88, 4.88], "O29": [9.22, 7.51, 6.08], "O30": [4.12, 7.58, 1.18], "O32": [10.08, 10.94, 9.32], "O33": [10.33, 10.35, 6.42], "O34": [10.89, 7.41, 8.23], "O35": [2.17, 6.49, 2.22], "O42": [1.94, 6.74, 7.45], "O45": [1.58, 8.85, 8.85], "O48": [8.58, 6.11, 8.19], "O52": [9.23, 10.11, 1.4], "O55": [6.7, 9.14, 1.39], "O59": [7.73, 5.58, 4.81], "O62": [3.18, 5.26, 11.26], "O65": [1.68, 7.68, -0.06], "O67": [0.93, 8.81, 6.37], "O71": [11.24, 0.83, 0.42], "O72": [0.81, 10.06, 10.89], "O74": [6.61, 1.58, 8.55], "O76": [7.71, 11.0, 8.08], "O82": [1.33, 4.68, 9.47], "O83": [10.98, 4.5, 7.46], "O86": [8.74, 8.84, 8.18], "O90": [3.51, 9.51, 10.36], "Si94": [1.95, 9.01, 10.45], "Si95": [0.42, 10.36, 6.23], "Si97": [6.31, 0.15, 7.94], "Si98": [2.77, 6.79, 0.72], "Si99": [9.35, 7.41, 7.68], "Si101": [0.86, 7.91, 7.69], "Si102": [1.97, 4.22, 10.85], "Si106": [8.71, 10.18, 9.1], "Si107": [8.13, 9.28, 0.56], "Pt109": [5.13, 9.09, 11.53]}}, {"charge": "+1", "unpaired_electrons": 1, "carriers": "on or beside the defect", "lowest_of_the_charges_tried_at_fermi_levels": "above 1.83 eV and below 2.86 eV", "formation_energy_in_r2scan_ev": 1.34, "correction_included_in_hse06_ev": 0.49, "bonds_of_the_added_Pt": "O at 2.23, O at 2.26, O at 2.35 Å", "atoms_with_most_spin": [{"atom": "Pt109", "spin": 0.86}], "unpaired_electrons_tried_in_either_method": [1, 3], "starts": {"HSE06": 1, "r²SCAN": 22}, "largest_force_ev_per_angstrom": 0.043, "relaxed_positions_of_atoms_that_moved_over_0.15_angstrom": {"Hf3": [3.36, 10.56, 8.23], "O27": [1.24, 10.94, 7.64], "O29": [9.03, 7.64, 6.05], "O30": [4.14, 7.38, 1.43], "O33": [10.44, 10.31, 6.45], "O34": [10.86, 7.05, 7.92], "O40": [3.82, 8.69, 7.47], "O42": [1.96, 6.6, 7.36], "O45": [1.2, 8.45, 9.0], "O52": [9.34, 10.18, 1.35], "O55": [6.76, 9.34, 1.38], "O62": [3.09, 5.31, 11.29], "O65": [1.74, 7.81, 0.16], "O66": [6.2, 0.46, 6.5], "O67": [0.95, 8.69, 6.39], "O74": [6.91, 1.34, 8.89], "O90": [3.35, 9.49, 10.07], "Si94": [1.85, 8.94, 10.39], "Si101": [0.81, 7.68, 7.64], "Pt109": [5.08, 9.16, 11.45]}}, {"charge": "0", "unpaired_electrons": 0, "carriers": "on or beside the defect", "lowest_of_the_charges_tried_at_fermi_levels": "above 2.86 eV and below 4.02 eV", "formation_energy_in_r2scan_ev": 3.29, "bonds_of_the_added_Pt": "O at 2.09, O at 2.10, Si at 2.20 Å", "unpaired_electrons_tried_in_either_method": [0, 2], "starts": {"HSE06": 1, "r²SCAN": 23}, "largest_force_ev_per_angstrom": 0.031, "relaxed_positions_of_atoms_that_moved_over_0.15_angstrom": {"Hf3": [3.33, 10.55, 8.21], "O19": [5.18, 10.99, 8.61], "O27": [1.23, 10.89, 7.63], "O30": [4.3, 7.08, 1.53], "O38": [0.4, 1.89, 8.55], "O40": [3.83, 8.68, 7.43], "O42": [1.95, 6.62, 7.45], "O45": [0.77, 8.42, 8.96], "O56": [10.56, 6.61, 1.63], "O65": [1.34, 7.61, 0.03], "O66": [6.21, 0.42, 6.53], "O67": [0.95, 8.66, 6.35], "O74": [6.92, 1.26, 8.93], "O79": [8.17, 5.69, 1.35], "O90": [3.06, 9.34, 9.86], "Si98": [2.72, 6.91, 0.73], "Si101": [0.72, 7.64, 7.57], "Pt109": [4.3, 8.44, 11.3]}}, {"charge": "−1", "unpaired_electrons": 1, "carriers": "on or beside the defect", "lowest_of_the_charges_tried_at_fermi_levels": "above 4.02 eV", "formation_energy_in_r2scan_ev": 6.17, "correction_included_in_hse06_ev": -0.17, "bonds_of_the_added_Pt": "O at 1.94, Si at 2.24, Hf at 2.70 Å", "atoms_with_most_spin": [{"atom": "Pt109", "spin": 0.66}, {"atom": "O30", "spin": 0.18, "from_the_added_atom_angstrom": 1.9, "bonds": "Hf at 1.93, Pt at 1.94 Å"}], "unpaired_electrons_tried_in_either_method": [1], "starts": {"HSE06": 1, "r²SCAN": 36}, "largest_force_ev_per_angstrom": 0.038, "relaxed_positions_of_atoms_that_moved_over_0.15_angstrom": {"Hf5": [11.24, 4.1, 5.21], "Hf8": [7.67, 4.15, 1.17], "Hf10": [8.4, 10.49, 6.05], "Hf11": [10.5, 2.69, 1.46], "Hf13": [0.22, 5.57, 2.41], "Hf15": [1.12, 3.46, 7.65], "Hf16": [9.21, 4.33, 9.37], "O21": [8.11, 9.81, 10.5], "O22": [9.63, 3.19, 11.16], "O23": [4.63, 1.32, 2.28], "O29": [8.9, 7.24, 6.09], "O30": [6.51, 5.68, 1.23], "O34": [10.82, 6.89, 7.77], "O35": [2.14, 6.49, 2.22], "O36": [0.43, 4.3, 0.71], "O38": [0.22, 1.93, 8.48], "O44": [2.46, 2.58, 3.04], "O46": [8.71, 2.66, 2.43], "O48": [8.47, 5.88, 8.32], "O50": [6.24, 3.49, 2.78], "O51": [1.44, 5.08, 4.21], "O53": [10.45, 0.85, 2.81], "O56": [11.12, 6.98, 1.39], "O59": [7.73, 5.41, 4.57], "O61": [7.45, 4.09, 10.31], "O62": [2.8, 5.46, 11.06], "O65": [1.98, 8.12, 0.24], "O67": [0.93, 8.73, 6.68], "O78": [1.23, 2.85, 5.62], "O79": [9.27, 5.33, 1.68], "O81": [10.37, 5.92, 4.34], "O82": [1.14, 4.54, 9.3], "O83": [11.09, 4.38, 7.19], "O85": [8.75, 7.74, 0.46], "O87": [11.15, 3.67, 3.17], "Si98": [2.85, 6.85, 0.74], "Si99": [9.22, 7.11, 7.66], "Si102": [1.75, 4.29, 10.74], "Si103": [9.77, 6.5, 0.63], "Si107": [8.33, 9.26, 0.68], "Pt109": [5.29, 6.86, 12.42]}}]}